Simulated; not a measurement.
{"formula": "KAg5S3", "space_group": "P-62c", "property": "point defect", "of": {"defect": "N on S's site", "site": ["S", "6h", 0.449, 0.2239, 0.25]}, "method": {"name": "HSE06 supercell at one k-point, with the atoms held where r²SCAN left them after a search in PBEsol, and corrected for its size", "program": "VASP 6.6.1, with our DFT code for the band gap and the permittivities, and pydefect 0.10.1 for the correction"}, "notes": ["Charges from +1 to −1 were calculated, in a supercell of 108 atoms whose images lie 13.4 Å apart. There, at one mean-value k-point, away from Γ, VASP relaxed twelve defect structures with PBEsol, and then, with r²SCAN, the best at each charge that the defect held. A relaxation stops, often at its first step in the second functional, once it is predicted to gain under 4 meV more in the first or 8 meV in the second, and that gain is counted. One that runs out of steps may have up to 50 meV left. The size correction (after Kumagai and Oba) uses a static permittivity of 8.8 to 10.4 by axis. Of three sites it is on the one that is lowest at a charge of −1, by 0.00 and 0.02 eV in PBEsol. Its other charges were started only there, and on another site its levels may differ.", "The remaining notes are on the crystal's structure and ground state.", "r²SCAN puts Cu's and Ag's filled d levels too high, so such a compound's gap is typically 0.6 to 1.1 eV too narrow, and can close."], "caution": "Some of these results are doubtful; see the notes after them.", "structure": {"cell": {"a": 13.358, "c": 7.929}, "sites": [["K", "2a", 0, 0, 0], ["K", "4f", "1/3", "2/3", 0.0006], ["Ag", "6g", 0.475, 0, 0], ["Ag", "6h", 0.3085, 0.0036, 0.25], ["Ag", "6h", 0.3574, 0.3579, 0.25], ["Ag", "12i", 0.1541, 0.8208, 0.0004], ["S", "6h", 0.0895, 0.8728, 0.25], ["S", "6h", 0.1167, 0.5397, 0.25], ["S", "6h", 0.449, 0.2239, 0.25]], "relaxed_in": "r²SCAN", "starting_structure": "a measured one from the Crystallography Open Database"}, "values": {"host_band_gap_eV": 1.21, "stable_charges": [1, 0, -1], "transition_levels": [{"charges": "+1/0", "above_valence_band_eV": 0.21, "below_conduction_band_eV": 1.0}, {"charges": "0/-1", "above_valence_band_eV": 1.01, "below_conduction_band_eV": 0.2}]}, "ground_state": {"method": "r²SCAN", "program": "our DFT code", "energy_above_hull_meV_per_atom": 0, "magnetic_order": "none"}, "notes_on_the_results": {"notes": ["VASP then ran HSE06 on three of the defect's structures and on the perfect cell, with the atoms held. Those are the states that were stable in r²SCAN or might become so, and the hybrid hasn't tested any other charge. The valence-band top is the perfect cell's highest level, moved by r²SCAN's step from its k-point to the true top, and the gap of 1.2 eV is HSE06's by our DFT code.", "As the Fermi level rises through the gap, the defect's charge goes from +1 to 0, then −1. (+1/0) lies 0.21 eV above the valence-band top and 1.00 eV below the conduction-band bottom. (0/−1) lies 1.01 eV above the valence-band top and 0.20 eV below the conduction-band bottom.", "Counting from the valence-band top, the study from r²SCAN's energies, in the same gap, has (+1/0) at 0.04 eV; (0/−1) at 0.97 eV.", "At a charge of −1, it has 4 Ag at 2.13 to 2.30 Å and 2 K at 2.95 Å, where S had 4 Ag at 2.40 to 2.62 Å and 2 K at 3.21 Å, and lies 0.3 Å off the site. At a charge of 0, with one unpaired electron and 72% of the atoms' spin on one N, it has 4 Ag at 2.10 to 2.20 Å, where S had 4 Ag at 2.40 to 2.62 Å and 2 K at 3.21 Å (of which 2 K are now 3.61 Å away), and lies 0.8 Å off the site. At a charge of +1, it has 1 S at 1.80 Å and 4 Ag at 2.12 to 2.77 Å, where S had 4 Ag at 2.40 to 2.62 Å and 2 K at 3.21 Å (of which 2 K are now 4.92 Å away), and lies 2.0 Å off the site.", "At a charge of +1 it has moved so far that it is really an interstitial beside a vacancy. Only the nearest neighbours are listed, so longer bonds may be left out."], "on_the_method": {"known_error": "Only two deep acceptors' levels were checked, which were 0.06 and 0.13 eV deeper than measured."}}, "run_times": {"this_property": ["Our DFT code, r²SCAN single point (54 atoms, 12 k-points): 67 s on 4 vCPUs (Intel Xeon).", "Our DFT code, HSE06 single point, 2 runs (54 atoms, 12 k-points): 7.3 to 8.2 min each on 32 vCPUs (Intel Xeon).", "Our DFT code, r²SCAN single point with band energies (54 atoms, 36 k-points, bands at 4 k-points): 53 s on 16 vCPUs (Intel Xeon).", "Our DFT code, r²SCAN DFPT Γ-point phonons, permittivity and Born charges with their ground state (54 atoms, 36 k-points, 96-point k-mesh for the density and further k-points of its own for the field's response): 31 min on 16 vCPUs (Intel Xeon).", "pydefect, finite-size charge corrections, 13 runs: 2 to 4 s each on 4 vCPUs, summing to 31 s.", "Its runs, timed or not, include those on the perfect crystal, and the semilocal search for the defect's structures."]}}